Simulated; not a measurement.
{"material": "amorphous Sb₂₂Se₇₈", "family": "infrared chalcogenide glasses", "design": {"base": "Se", "second": "Sb", "second_percent": 22, "third": null, "third_percent": 0, "fourth": null, "fourth_percent": 0}, "nominal_atomic_percent": {"Sb": 22.0, "Se": 78.0}, "method": "One cell of this glass. A learned potential (a NEP) made a melt of about 100 atoms at 1400 K. The DFT code then cooled it on r²SCAN+rVV10's own forces, from 1200 to 300 K at 14 K/ps under 0.3 GPa, at Γ, with large-core PAW datasets, a cutoff of 300 eV, a smearing of 0.15 eV, steps of 10 fs and a loose convergence of the electrons. It then relaxed the atoms and the volume at 0 K, with its usual datasets. One cell's values scatter about the glass's. The load was chosen to bring six trial glasses near their measured densities when a learned potential cooled them. So fast a quench leaves more disorder than a real glass has, and the composition may really crystallise or unmix. The DFT code calculated the cells in r²SCAN+rVV10 at Γ, without spin. A cell counts as relaxed if no force is over 0.15 eV/Å. A learned potential proposes how the ions follow a strain or a field, and directions in which it slides are pinned. That can leave one cell's modulus a fifth too high. The moduli are Voigt's averages, an upper bound. Neighbours are counted within 0.4 Å of the sum of their covalent radii but not across four-membered rings, and their means are over the atoms. The mean bond length averages each kind of bond's median. The formation energy is from the elements' crystals, in the same build and at the same cutoff but on their own k-meshes, with no correction. The electrons' responses are plain r²SCAN's. ε∞ and the Born charges are by perturbation theory, on a shifted 2×2×2 mesh. The spectrum is the DFT code's, of independent electrons on a 2×2×2 mesh, with the empty bands raised by HSE06's shift. Tauc's line is fitted where α is 100,000 to 400,000 per cm. The index is at 1550 nm, from that spectrum alone. The index leaves out the defects' absorption, below the Tauc gap or under 0.25 eV in r²SCAN. From that cut up to the foot of the range of Tauc's fit, or to 0.2 eV above the cut if that is higher, ε₂ is capped by a curve of Tauc's form, (1 − cut/E)², which is scaled to meet the spectrum there, so that ε₂ falls to zero with no step. That shape is a choice. The cut, and the share of ε₂ that the cap keeps, are the whole glass's. A nearly gapless cell's index can be a fifth from the others'. In plain r²SCAN this cell's gap is 1.12 eV at Γ, but 1.06 eV on the spectrum's mesh, so a gap at Γ overstates its band gap.", "check_against_measurements": "None of these values has been checked against measurements.", "atoms_in_the_cell": {"Sb": 22, "Se": 78}, "density_g_per_cm3": 4.718, "youngs_modulus_gpa": null, "mean_coordination": 2.24, "mean_bond_length_angstrom": 2.514, "formation_energy_ev_per_atom": -0.055, "static_dielectric_constant": 13.097, "refractive_index": 2.873, "tauc_gap_ev": 1.424, "bulk_modulus_gpa": null, "shear_modulus_gpa": null, "electronic_dielectric_constant": 8.434, "hse06_gap_between_levels_at_gamma_ev": 1.624, "failures": [], "structure_relaxed_by_dft": {"cubic_cell_side_angstrom": 14.598, "positions_angstrom": {"Sb": [[13.664, 7.613, 2.715], [12.319, 1.57, 0.586], [12.057, 0.219, 10.544], [0.869, 1.868, 10.971], [10.739, 4.02, 9.736], [3.544, 1.988, 13.711], [3.267, 6.849, 2.801], [8.757, 11.244, 10.23], [10.824, 10.609, 6.883], [2.041, 13.238, 5.512], [10.022, 5.248, 5.471], [6.491, 12.793, 4.484], [5.15, 9.414, 10.764], [8.243, 0.922, 2.037], [7.153, 6.127, 12.158], [0.344, 4.175, 2.921], [1.995, 13.277, 12.252], [4.741, 8.072, 14.259], [14.339, 8.801, 6.622], [6.191, 13.586, 12.404], [6.62, 2.691, 4.894], [4.365, 11.178, 7.553]], "Se": [[13.19, 1.779, 6.197], [5.6, 9.882, 2.93], [7.93, 0.397, 4.924], [9.917, 7.901, 14.463], [8.467, 7.243, 6.247], [12.569, 9.341, 8.38], [0.222, 3.468, 8.968], [9.691, 6.435, 1.756], [0.92, 2.226, 5.889], [4.459, 0.773, 11.606], [6.145, 5.952, 0.014], [14.249, 10.971, 5.166], [12.194, 9.773, 2.49], [4.122, 0.241, 5.149], [4.847, 11.994, 10.584], [13.07, 2.203, 11.972], [6.801, 8.532, 8.915], [8.939, 9.847, 4.046], [7.597, 1.214, 13.942], [9.127, 8.837, 9.296], [6.697, 6.669, 4.748], [13.932, 13.101, 1.988], [7.597, 3.61, 11.606], [1.771, 12.889, 2.416], [7.539, 3.341, 2.519], [14.037, 12.777, 12.702], [1.378, 8.598, 3.407], [9.717, 0.677, 13.034], [6.055, 2.185, 8.165], [13.197, 6.4, 10.596], [11.596, 1.165, 3.089], [12.727, 7.348, 5.125], [8.649, 3.315, 6.411], [10.58, 13.556, 14.419], [12.22, 2.993, 4.44], [14.263, 3.243, 0.594], [3.899, 4.65, 9.603], [7.634, 9.087, 2.212], [13.276, 8.183, 13.678], [10.612, 1.575, 8.826], [2.175, 3.686, 12.301], [10.234, 12.522, 8.53], [8.208, 4.633, 9.539], [5.811, 14.368, 1.68], [3.523, 11.664, 13.721], [3.445, 6.837, 12.352], [13.662, 11.381, 10.78], [11.524, 5.045, 1.434], [4.279, 1.061, 2.896], [2.955, 5.109, 4.758], [0.632, 5.669, 9.708], [12.542, 12.349, 5.982], [10.556, 3.375, 0.006], [2.431, 11.082, 1.182], [0.896, 9.174, 13.563], [3.721, 2.643, 8.409], [8.996, 12.167, 3.745], [9.29, 11.64, 13.946], [10.464, 10.699, 12.16], [3.227, 13.517, 7.864], [13.224, 11.184, 0.909], [4.605, 6.193, 7.935], [1.168, 1.799, 3.603], [6.786, 11.738, 6.887], [1.529, 0.4, 14.13], [2.217, 5.068, 1.293], [3.301, 11.015, 5.15], [5.236, 8.407, 4.962], [1.902, 8.498, 11.605], [6.575, 14.555, 8.6], [0.454, 12.461, 9.28], [2.674, 6.487, 6.634], [13.437, 6.004, 12.927], [13.961, 14.563, 8.741], [11.496, 5.358, 7.609], [9.716, 6.475, 12.66], [6.627, 9.34, 12.875], [7.874, 14.513, 10.578]]}}, "notes_on_the_results": {"why_null": "Values of youngs_modulus_gpa, bulk_modulus_gpa and shear_modulus_gpa that aren't known to be sound are left out."}, "run_times": ["melt and quench on a learned NEP in LAMMPS, and an anneal on PET-MAD-S 1.6, of which only 4 hot melts are used here, 6 runs (100 atoms): 1,025 to 1,076 s each on 4 vCPUs (AMD EPYC).", "r²SCAN+rVV10 dynamics in the DFT code, for one of a quench's four stages, 16 runs (100 atoms): 2,268 to 7,072 s each on 16 vCPUs (AMD EPYC, Intel Xeon).", "r²SCAN+rVV10 relaxation, 4 runs (100 atoms): 102 to 358 s each on 8 vCPUs (AMD EPYC, Intel Xeon).", "r²SCAN+rVV10 elastic constants in the DFT code, with the ions' moves proposed by the learned potential PET-MAD-S 1.6, 3 runs (100 atoms): 266 to 663 s each on 16 vCPUs (Intel Xeon).", "r²SCAN optical spectrum and HSE06 levels in the DFT code, 4 runs (100 atoms): 212 to 410 s each on 16 vCPUs (Intel Xeon).", "elastic constants in the DFT code, with no result: 149 s on 16 vCPUs (Intel Xeon).", "r²SCAN response to a field in the DFT code, 4 runs (100 atoms): 511 to 3,299 s each on 16 vCPUs (AMD EPYC, Intel Xeon).", "r²SCAN+rVV10 force constants in the DFT code, along moves proposed by the learned potential PET-MAD-S 1.6, 3 runs (100 atoms): 140 to 275 s each on 16 vCPUs (AMD EPYC, Intel Xeon).", "r²SCAN+rVV10 force constants in the DFT code, with no result: 135 s on 16 vCPUs (Intel Xeon)."]}